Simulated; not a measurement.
{"series": "B as an interstitial at the interfaces of Al3Sc (L12)", "what_changes": "the other material or the faces that meet", "about": "These values are gathered from the members' own records, and the series may have further members that aren't given here. A pair of members is compared in the methods that have both. The methods disagree on it if two put it in opposite orders, each by more than any stated margin, and it's otherwise too close to tell if one is within that margin. Signs are counted likewise. A percentage is null where the mean size is within the margin. Agreement between methods doesn't show that they're right.", "quantities": [{"quantity": "segregation energy, in eV: the guest's lowest form at the interface less its lowest in the bulk, so negative where it's bound", "methods_and_checks": [{"for": ["coincidence interface of Al3Sc(111) with two sheets of graphene"], "about": "r²SCAN+rVV10 relaxations, from a learned potential's search, with the other methods as single points on those structures, scaled to their own lattices. They're at 0 K, with one guest in a small periodic cell. A guest is kept to its named sort of site, in the bulk too, though it may prefer another. In our tests on 6 cases at interfaces, twice the area moved the lowest segregation energy by 0.04 eV on average (8% of the mean size, and at most 0.11 eV), and the change in the work of separation by 0.07 eV on average (8% of the mean size, and at most 0.18 eV). Harder searches on other potentials found a form over 0.05 eV lower, in the bulk or at the interface, in none of 20 random cases, and on the faces in 4 of 20. None of those tests had a compound wire or SiO2. An added guest in a conducting compound has many forms. Too few measurements could be compared to pass or fail our segregation energies at interfaces. Against the only one, a loosely measured enthalpy at Al's interface with Al₂O₃, r²SCAN bound the guest too weakly, by 57% of the measured size."}, {"for": ["coincidence interface of Al3Sc(111) with Si-terminated 3C-SiC(111)", "coincidence interface of Al3Sc(111) with Ti(0001)", "coincidence interface of Al3Sc(111) with Ru(0001)", "coincidence interface of Al3Sc(111) with Ti-terminated TiN(111)", "coincidence interface of Al3Sc(111) with Ta-terminated WC-type TaN(0001)", "coincidence interface of Al3Sc(111) with N-terminated TiN(111)", "coincidence interface of Al3Sc(111) with N-terminated WC-type TaN(0001)", "coincidence interface of Al3Sc(111) with O-terminated α-quartz SiO2(0001)"], "about": "r²SCAN relaxations, from a learned potential's search, with the other methods as single points on those structures, scaled to their own lattices. They're at 0 K, with one guest in a small periodic cell. A guest is kept to its named sort of site, in the bulk too, though it may prefer another. In our tests on 6 cases at interfaces, twice the area moved the lowest segregation energy by 0.04 eV on average (8% of the mean size, and at most 0.11 eV), and the change in the work of separation by 0.07 eV on average (8% of the mean size, and at most 0.18 eV). Harder searches on other potentials found a form over 0.05 eV lower, in the bulk or at the interface, in none of 20 random cases, and on the faces in 4 of 20. None of those tests had a compound wire or SiO2. An added guest in a conducting compound has many forms. Too few measurements could be compared to pass or fail our segregation energies at interfaces. Against the only one, a loosely measured enthalpy at Al's interface with Al₂O₃, r²SCAN bound the guest too weakly, by 57% of the measured size."}], "members": [{"member": "coincidence interface of Al3Sc(111) with two sheets of graphene", "r²SCAN+rVV10": -0.98, "rev-vdW-DF2": -0.71, "RPBE+D4": -0.76}, {"member": "coincidence interface of Al3Sc(111) with Si-terminated 3C-SiC(111)", "r²SCAN": -1.08, "PBEsol": -0.8, "RPBE": -0.86}, {"member": "coincidence interface of Al3Sc(111) with Ti(0001)", "r²SCAN": -1.24, "PBEsol": -1.22, "RPBE": -1.09}, {"member": "coincidence interface of Al3Sc(111) with Ru(0001)", "r²SCAN": -1.38, "PBEsol": -1.4, "RPBE": -1.3}, {"member": "coincidence interface of Al3Sc(111) with Ti-terminated TiN(111)", "r²SCAN": -0.46, "PBEsol": -0.5, "RPBE": -0.41}, {"member": "coincidence interface of Al3Sc(111) with Ta-terminated WC-type TaN(0001)", "r²SCAN": -0.92, "PBEsol": -0.91, "RPBE": -0.76}, {"member": "coincidence interface of Al3Sc(111) with N-terminated TiN(111)", "r²SCAN": -0.04, "PBEsol": -0.03, "RPBE": -0.04}, {"member": "coincidence interface of Al3Sc(111) with N-terminated WC-type TaN(0001)", "r²SCAN": -0.02, "PBEsol": -0.01, "RPBE": -0.03}, {"member": "coincidence interface of Al3Sc(111) with O-terminated α-quartz SiO2(0001)", "note": "A form that counts at the interface moves three or more of the host's atoms by over 0.6 Å in this narrow cell, so its energy may depend on the coverage. ", "r²SCAN": -1.99, "PBEsol": -1.84, "RPBE": -1.8}], "agreement": {"margin": 0.05, "all methods": {"on_each_member's_sign": {"agree": 7, "disagree": 0, "too_close_to_tell": 2}, "on_each_pair's_order": {"agree": 26, "disagree": 1, "too_close_to_tell": 1}}, "PBEsol against r²SCAN": {"on_each_member's_sign": {"agree": 6, "disagree": 0, "too_close_to_tell": 2}, "on_each_pair's_order": {"agree": 26, "disagree": 1, "too_close_to_tell": 1}, "mean_difference": 0.0525, "mean_absolute_difference_as_percent_of_the_mean_size": 7.6, "mean_absolute_difference_in_changes_between_members_as_percent_of_their_mean_size": 13.6}, "RPBE against r²SCAN": {"on_each_member's_sign": {"agree": 6, "disagree": 0, "too_close_to_tell": 2}, "on_each_pair's_order": {"agree": 27, "disagree": 0, "too_close_to_tell": 1}, "mean_difference": 0.105, "mean_absolute_difference_as_percent_of_the_mean_size": 12.1, "mean_absolute_difference_in_changes_between_members_as_percent_of_their_mean_size": 12.9}}}, {"quantity": "change in the ideal work of separation, in eV for each guest, when the interface is parted into two free faces, with the guest on the face of the wire", "methods_and_checks": ["r²SCAN relaxations, from a learned potential's search, with the other methods as single points on those structures, scaled to their own lattices. They're at 0 K, with one guest in a small periodic cell. A guest is kept to its named sort of site, in the bulk too, though it may prefer another. In our tests on 6 cases at interfaces, twice the area moved the lowest segregation energy by 0.04 eV on average (8% of the mean size, and at most 0.11 eV), and the change in the work of separation by 0.07 eV on average (8% of the mean size, and at most 0.18 eV). Harder searches on other potentials found a form over 0.05 eV lower, in the bulk or at the interface, in none of 20 random cases, and on the faces in 4 of 20. None of those tests had a compound wire or SiO2. An added guest in a conducting compound has many forms. This sort missed its lab check, of the sign of a guest's effect on adhesion. With the guest in the lowest form that counted on either face, r²SCAN (in some cases r²SCAN+rVV10) had the right sign in 12 of 13 cases where it lowers a measured adhesion, and in 6 of 11 where it raises one (3 of 11 before we found values on oxides' faces unsound, and stopped counting them). With the guest kept on the wire's face those were 9 of 13 and 9 of 11. Most of the measurements are loose, and a bare face can be far more reactive than a real one."], "members": [{"member": "coincidence interface of Al3Sc(111) with Si-terminated 3C-SiC(111)", "note": "In r²SCAN, PBEsol and RPBE, on the faces, the cell without the guest is magnetic, and the guest can change its moments. The clean Al3Sc parts more easily within itself, so this isn't where the joint would break, and its own atoms may also gain by staying on the other face. ", "r²SCAN": 0.12, "PBEsol": 0.1, "RPBE": 0.17}, {"member": "coincidence interface of Al3Sc(111) with Ti(0001)", "note": "A form on the faces that relaxed about 0.1 eV lower isn't counted, since in it the guest has sunk into the other material, or displaced one of its atoms. In r²SCAN, PBEsol and RPBE, on the faces, the cell without the guest is magnetic, and the guest can change its moments. The clean Al3Sc parts more easily within itself, so this isn't where the joint would break, and its own atoms may also gain by staying on the other face.", "r²SCAN": 0.22, "PBEsol": 0.37, "RPBE": 0.36}, {"member": "coincidence interface of Al3Sc(111) with Ru(0001)", "note": "The clean Al3Sc parts more easily within itself, so this isn't where the joint would break, and its own atoms may also gain by staying on the other face.", "r²SCAN": 0.34, "PBEsol": 0.61, "RPBE": 0.53}, {"member": "coincidence interface of Al3Sc(111) with Ti-terminated TiN(111)", "note": "In r²SCAN, PBEsol and RPBE, on the faces, the cell without the guest is magnetic, and the guest can change its moments. The clean Al3Sc parts more easily within itself, so this isn't where the joint would break, and its own atoms may also gain by staying on the other face.", "r²SCAN": -0.57, "PBEsol": -0.27, "RPBE": -0.35}, {"member": "coincidence interface of Al3Sc(111) with Ta-terminated WC-type TaN(0001)", "note": "In r²SCAN, on the faces, the cell without the guest is magnetic, which may be an artefact. The clean Al3Sc parts more easily within itself, so this isn't where the joint would break, and its own atoms may also gain by staying on the other face.", "r²SCAN": -0.11, "PBEsol": 0.04, "RPBE": 0.0}, {"member": "coincidence interface of Al3Sc(111) with N-terminated TiN(111)", "note": "The clean Al3Sc parts more easily within itself, so this isn't where the joint would break, and its own atoms may also gain by staying on the other face.", "r²SCAN": -1.02, "PBEsol": -0.78, "RPBE": -0.75}, {"member": "coincidence interface of Al3Sc(111) with N-terminated WC-type TaN(0001)", "note": "The clean Al3Sc parts more easily within itself, so this isn't where the joint would break, and its own atoms may also gain by staying on the other face. So its faces are metastable, and the value of a guest that disturbs them is unsure by up to about 1.4 eV.", "r²SCAN": -1.07, "PBEsol": -0.82, "RPBE": -0.79}, {"member": "coincidence interface of Al3Sc(111) with O-terminated α-quartz SiO2(0001)", "note": "A form that counts at the interface moves three or more of the host's atoms by over 0.6 Å in this narrow cell, so its energy may depend on the coverage. In r²SCAN, PBEsol and RPBE, on the faces, the cell without the guest is magnetic, and the guest can change its moments. The clean Al3Sc parts more easily within itself, so this isn't where the joint would break, and its own atoms may also gain by staying on the other face. So its faces are metastable, and the value of a guest that disturbs them is unsure by up to about 3.8 eV. The bare oxygen-rich face is far more reactive than a real one, and the lowest way of pairing its oxygens wasn't searched for.", "r²SCAN": 0.76, "PBEsol": 0.73, "RPBE": 0.73}], "agreement": {"margin": 0.05, "all methods": {"on_each_member's_sign": {"agree": 7, "disagree": 0, "too_close_to_tell": 1}, "on_each_pair's_order": {"agree": 27, "disagree": 0, "too_close_to_tell": 1}}, "PBEsol against r²SCAN": {"on_each_member's_sign": {"agree": 7, "disagree": 0, "too_close_to_tell": 1}, "on_each_pair's_order": {"agree": 27, "disagree": 0, "too_close_to_tell": 1}, "mean_difference": 0.164, "mean_absolute_difference_as_percent_of_the_mean_size": 33.5, "mean_absolute_difference_in_changes_between_members_as_percent_of_their_mean_size": 18.7}, "RPBE against r²SCAN": {"on_each_member's_sign": {"agree": 7, "disagree": 0, "too_close_to_tell": 1}, "on_each_pair's_order": {"agree": 27, "disagree": 0, "too_close_to_tell": 1}, "mean_difference": 0.154, "mean_absolute_difference_as_percent_of_the_mean_size": 30.6, "mean_absolute_difference_in_changes_between_members_as_percent_of_their_mean_size": 16.4}}}, {"quantity": "change in the ideal work of separation, in eV for each guest, when the interface is parted into two free faces, with the guest on the face of the other material", "methods_and_checks": ["r²SCAN relaxations, from a learned potential's search, with the other methods as single points on those structures, scaled to their own lattices. They're at 0 K, with one guest in a small periodic cell. A guest is kept to its named sort of site, in the bulk too, though it may prefer another. In our tests on 6 cases at interfaces, twice the area moved the lowest segregation energy by 0.04 eV on average (8% of the mean size, and at most 0.11 eV), and the change in the work of separation by 0.07 eV on average (8% of the mean size, and at most 0.18 eV). Harder searches on other potentials found a form over 0.05 eV lower, in the bulk or at the interface, in none of 20 random cases, and on the faces in 4 of 20. None of those tests had a compound wire or SiO2. An added guest in a conducting compound has many forms. This sort missed its lab check, of the sign of a guest's effect on adhesion. With the guest in the lowest form that counted on either face, r²SCAN (in some cases r²SCAN+rVV10) had the right sign in 12 of 13 cases where it lowers a measured adhesion, and in 6 of 11 where it raises one (3 of 11 before we found values on oxides' faces unsound, and stopped counting them). With the guest kept on the wire's face those were 9 of 13 and 9 of 11. Most of the measurements are loose, and a bare face can be far more reactive than a real one."], "members": [{"member": "coincidence interface of Al3Sc(111) with Si-terminated 3C-SiC(111)", "note": "In r²SCAN, PBEsol and RPBE, on the faces, the cell without the guest is magnetic, and the guest can change its moments. The clean Al3Sc parts more easily within itself, so this isn't where the joint would break, and its own atoms may also gain by staying on the other face. ", "r²SCAN": -0.92, "PBEsol": -1.43, "RPBE": -1.11}, {"member": "coincidence interface of Al3Sc(111) with Ti(0001)", "note": "A form on the faces that relaxed about 0.1 eV lower isn't counted, since in it the guest has sunk into the other material, or displaced one of its atoms. In r²SCAN, PBEsol and RPBE, on the faces, the cell without the guest is magnetic, and the guest can change its moments. The clean Al3Sc parts more easily within itself, so this isn't where the joint would break, and its own atoms may also gain by staying on the other face.", "r²SCAN": -0.61, "PBEsol": -0.74, "RPBE": -0.56}, {"member": "coincidence interface of Al3Sc(111) with Ru(0001)", "note": "The clean Al3Sc parts more easily within itself, so this isn't where the joint would break, and its own atoms may also gain by staying on the other face.", "r²SCAN": -0.59, "PBEsol": -0.45, "RPBE": -0.42}, {"member": "coincidence interface of Al3Sc(111) with Ti-terminated TiN(111)", "note": "In r²SCAN, PBEsol and RPBE, on the faces, the cell without the guest is magnetic, and the guest can change its moments. The clean Al3Sc parts more easily within itself, so this isn't where the joint would break, and its own atoms may also gain by staying on the other face.", "r²SCAN": -0.42, "PBEsol": -0.31, "RPBE": -0.35}, {"member": "coincidence interface of Al3Sc(111) with Ta-terminated WC-type TaN(0001)", "note": "In r²SCAN, on the faces, the cell without the guest is magnetic, which may be an artefact. The clean Al3Sc parts more easily within itself, so this isn't where the joint would break, and its own atoms may also gain by staying on the other face.", "r²SCAN": -0.54, "PBEsol": -0.09, "RPBE": -0.47}, {"member": "coincidence interface of Al3Sc(111) with N-terminated TiN(111)", "note": "The clean Al3Sc parts more easily within itself, so this isn't where the joint would break, and its own atoms may also gain by staying on the other face.", "r²SCAN": -4.04, "PBEsol": -4.49, "RPBE": -3.66}, {"member": "coincidence interface of Al3Sc(111) with N-terminated WC-type TaN(0001)", "note": "The clean Al3Sc parts more easily within itself, so this isn't where the joint would break, and its own atoms may also gain by staying on the other face. So its faces are metastable, and the value of a guest that disturbs them is unsure by up to about 1.4 eV.", "r²SCAN": -3.44, "PBEsol": -3.46, "RPBE": -2.92}], "agreement": {"margin": 0.05, "all methods": {"on_each_member's_sign": {"agree": 7, "disagree": 0}, "on_each_pair's_order": {"agree": 18, "disagree": 1, "too_close_to_tell": 2}}, "PBEsol against r²SCAN": {"on_each_member's_sign": {"agree": 7, "disagree": 0}, "on_each_pair's_order": {"agree": 18, "disagree": 1, "too_close_to_tell": 2}, "mean_difference": -0.0586, "mean_absolute_difference_as_percent_of_the_mean_size": 17.1, "mean_absolute_difference_in_changes_between_members_as_percent_of_their_mean_size": 25.3}, "RPBE against r²SCAN": {"on_each_member's_sign": {"agree": 7, "disagree": 0}, "on_each_pair's_order": {"agree": 19, "disagree": 0, "too_close_to_tell": 2}, "mean_difference": 0.153, "mean_absolute_difference_as_percent_of_the_mean_size": 13.7, "mean_absolute_difference_in_changes_between_members_as_percent_of_their_mean_size": 17.0}}}]}